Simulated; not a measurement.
{"formula": "CoNiSi4", "space_group": "P4/mmm", "property": "dilute substitutional solute", "of": {"solute": "P"}, "method": {"name": "r²SCAN supercell, relaxed in a fixed cell and corrected for its strain", "program": "dft", "known_error": "In pure non-magnetic metals, plain r²SCAN missed 22 measured heats of solution by 0.13 eV on average and up to 0.5, 32 changes of volume by 0.6 Å³ and up to 3.8, with transition metals' the worst, and 18 bindings with a vacancy by 0.07 eV and up to 0.2, and all three heats at saturation were 0.3 to 0.7 eV too high; no compound was checked."}, "notes": ["One atom of P took the place of one of Si or Ni or Co in a supercell of 60 atoms that repeats every 10.0 Å, and the atoms were relaxed in the fixed cell. Each of three unlike sites was calculated.", "No site between the atoms was calculated. Each relaxation kept its starting symmetry, so a lower form with less would have been missed. Zero-point motion and the entropy of vibrations are left out."], "caution": "Some of these results are doubtful; see the notes after them.", "values": {"replaces": "Si", "heat_of_solution_from_its_element_eV": 0.09, "chemical_potential_of_the_replaced_atom_for_that_heat_from_its_element_eV": -0.32, "heat_of_solution_at_saturation_eV": 0.56, "change_of_volume_Å3_per_solute_atom": -0.4}, "structure": {"cell": {"a": 3.773, "c": 5.33}, "sites": [["Co", "1a", 0, 0, 0], ["Ni", "1d", 0.5, 0.5, 0.5], ["Si", "4i", 0, 0.5, 0.2458]], "relaxed_in": "r²SCAN", "starting_structure": "an ordered model of a disordered alloy, made by putting other elements into a structure from the Materials Project or the Crystallography Open Database and relaxing it with the learned potential PET-OMat"}, "ground_state": {"method": "r²SCAN", "program": "dft", "energy_above_hull_meV_per_atom": 0, "magnetic_order": "none"}, "notes_on_the_results": {"notes": ["Its heat of solution on Si is 0.09 eV, counted from black P (space group Cmce; measured enthalpies usually start from red P or else from white P, which lies higher). That is for the growth of the host that favours the solute most, with a chemical potential, counted from the element at 0 K, of −0.32 eV for Si, in equilibrium with solid CoSi from the Materials Project and solid Ni₂Si from the Materials Project. It would be 1.91 eV on Ni and 2.52 eV on Co, in the growth that favours each. So those differences aren't site preferences. In a growth in which the host is poorest in Si, the P prefers the site of Si to that of Ni by 2.47 eV. In a growth in which the host is poorest in Ni, the P prefers the site of Si to that of Ni by 1.50 eV. In a growth in which the host is poorest in Co, the P prefers the site of Si to that of Ni by 1.74 eV. At saturation the heat on Si is 0.56 eV, with chemical potentials, counted from the elements at 0 K, of −0.29 eV for P and −0.14 eV for Si, in equilibrium with solid CoP₃ from the Materials Project and solid NiSi from the Materials Project. The higher that is, the less dissolves.", "Relaxing moves the nearest atoms: 2 Co by 0.06 Å inwards on average; 2 Ni by 0.05 Å inwards on average; 6 Si by 0.04 Å outwards on average. By the cell's stress and the host's bulk modulus, each atom of P would shrink the crystal by 0.4 Å³, or 3% of a mean atom's volume. No moment was put on the solute.", "With the P on Co, a check fails. The electrons or holes that it frees crowd the bands of so small a supercell, which can make its energy far too high. That bears on no value, but does on any figure above for that site or pair."]}, "run_times": {"this_property": ["Choice of a supercell: 3 s on 16 vCPUs (AMD EPYC).", "r²SCAN single point, 3 runs (6 atoms, 1,920 k-points): 9 to 15 s each on 4 vCPUs (AMD EPYC), summing to 38 s.", "r²SCAN single point, 6 runs (60 atoms): from 21 s (3×3×3 k-mesh, spin-polarised) to 3.4 min (192 k-points) on 16 vCPUs (AMD EPYC), summing to 7.1 min.", "r²SCAN relaxation in a fixed cell, 6 runs (60 atoms, 3×3×3 k-mesh): from 17 s (4 steps) to 50 s (5 steps) on 16 vCPUs (AMD EPYC), summing to 3.0 min.", "Together these used 2.7 vCPU-hours.", "Its runs, timed or not, include those on the perfect crystal, but not any shared ones behind its elements' energies and its competing phases."]}}